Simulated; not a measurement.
{"formula": "MnRh5Al4", "space_group": "P4/mmm", "property": "plasma frequency and Fermi velocity", "method": {"name": "r²SCAN", "program": "The DFT code and BoltzTraP2 26.3.1", "known_error": "In our tests on 28 metals, its plasma frequencies missed the measured ones by 13% in the median and were mostly too high, most of all in the magnets Fe and FeSn, at 1.7 and 2.6 times the measured."}, "notes": ["BoltzTraP2 interpolated the bands from 156 irreducible k-points. The sums over the Fermi surface are at 300 K, without spin–orbit coupling. The plasma frequency is Drude's, unscreened. All electrons are taken to have one mean free path λ, which isn't calculated. Correlations that make electrons heavier are left out.", "These are the figures of the magnetic order that is given, and can change much with that order.", "The remaining notes are on the crystal's structure and ground state.", "r²SCAN can give a metal moments that are too large, or that the real one lacks, and can choose the wrong order."], "structure": {"cell": {"a": 2.987, "c": 15.008}, "sites": [["Mn", "1a", 0, 0, 0], ["Rh", "1d", 0.5, 0.5, 0.5], ["Rh", "2h", 0.5, 0.5, 0.1066], ["Rh", "2h", 0.5, 0.5, 0.3029], ["Al", "2g", 0, 0, 0.1994], ["Al", "2g", 0, 0, 0.4001]], "relaxed_in": "r²SCAN", "starting_structure": "a calculated one from the Alexandria database"}, "values": {"plasma_frequency_eV": 4.0, "rms_fermi_velocity_1e5_m_per_s": 7.27, "resistivity_times_mean_free_path_1e-16_ohm_m2": 24.2, "lowest_plasma_frequency_eV": 3.52, "highest_plasma_frequency_eV": 4.22, "resistivity_times_mean_free_path_along_best_axis_1e-16_ohm_m2": 21.8, "resistivity_times_mean_free_path_along_worst_axis_1e-16_ohm_m2": 30.8, "spin_polarisation_of_current_percent": 11}, "ground_state": {"method": "r²SCAN", "program": "dft", "energy_above_hull_meV_per_atom": 11, "magnetic_order": "ferromagnetic"}, "notes_on_the_results": {"notes": ["The plasma frequency is 4.22 eV in the ab plane and 3.52 along c, with a root mean square of 4.00.", "The resistivity times λ is 21.8 × 10⁻¹⁶ Ω m² in the ab plane and 30.8 along c, with a harmonic mean of 24.2.", "The mean plasma frequency is 2.98 eV for the majority spin and 2.66 eV for the minority spin, which add in squares. In these sums the two spins have 0.09 and 0.07 states per eV and atom, with root-mean-square velocities of 7.28 and 7.26 × 10⁵ m/s. With one relaxation time, the current's spin polarisation is 11%, in favour of the majority spin."]}, "run_times": {"this_property": ["r²SCAN single point with band energies, 3 runs (10 atoms, 648 k-points, spin-polarised): from 8 s (bands at 70 k-points) to 17 s (bands at 320 k-points) on 16 vCPUs (AMD EPYC), summing to 40 s.", "BoltzTraP2, band interpolation and Boltzmann transport, 2 runs (10 atoms): 14 s (22 bands, 156 irreducible k-points) and 15 s (23 bands, 70 irreducible k-points) on 4 vCPUs (AMD EPYC).", "Together these used 13 vCPU-minutes."]}}